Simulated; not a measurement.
{"step": "SiH3N(CH3)2* → N(CH3)2* + SiH3*", "covered_by": "Pt*, 28 in the cell, or 17.7 a nm²", "face": "PtSi(011)", "about": "Part of a network of reactions for the thermal atomic layer deposition of PtSi on itself. The slab was cut from the crystal at rev-vdW-DF2's lattice (a = 5.657, b = 3.626, c = 5.967 Å), and is 8.2 Å thick, with its lowest 50% of atoms held and Si outermost. In rev-vdW-DF2 it had the lowest surface energy of 37 endings of 9 low-index faces that aren't polar, each in its smallest cell, at chemical potentials midway between those of the film's equilibria with its two neighbouring solids. In rev-vdW-DF2's tests of this slab with Cl, CO and an adatom, a finer k-mesh than the energies' moved an energy of adsorption by up to 0.02 eV (1.4%), and more held layers by 0.11 eV (9.7%), where the percentages are of those energies' mean size.", "method": "Plane-wave PAW DFT in our DFT code. rev-vdW-DF2 made the structures and vibrations, from starts that learned potentials proposed, and r²SCAN+rVV10, optB88-vdW and RPBE are single points on those structures. optB88-vdW is close kin to rev-vdW-DF2, so their agreement shows little. RPBE has no dispersion, so it binds large fragments too weakly, to the slab and to each other. A star marks what is adsorbed. Energies are electronic, with no zero-point energy unless they say so. PET-MAD ran with D3 dispersion. The slab is Pt48Si48, with its lowest 48 atoms held, in a cell of 1.58 nm² by 27.5 Å, with a dipole correction. Its k-mesh is 2×2 shifted for structures and 2×2 shifted for energies, which are extrapolated from a Gaussian smearing of 0.2 eV. Each energy had a search for lower electronic states. rev-vdW-DF2's also tested for a magnet, and the other methods have spin only where it found one. In a bond or a structure the slab's atoms are marked (s) and the layer's (l), and z is from the slab's highest atom under the layer alone. Atoms count as bonded within 1.22 times the sum of their covalent radii plus 0.1 Å, and hollows of different stacking aren't told apart. Wavenumbers are with the slab held still, so by the reduced mass the stretch of a bond to one of its atoms is too low, by up to about half where that atom is much the lighter. The layer is held still too, so the stretch of a heavy atom's bond to one of its light atoms can be several times too low. The layer serves as the surface. Its atoms stay near their places in the lowest arrangement found in which all touch the slab, and none of the slab's moves by over about 1.8 Å. Each energy is taken against that layer alone. Whatever the equation names is added to the whole layer. Whether such a layer would form, or last at a process's temperature, isn't tested here. Each reactant and product is at its lowest found, in a cell of its own with the whole layer. But SiH3N(CH3)2* was sought by landing the free molecule, so a lower form may lie behind a barrier. A path may pass through such a form, and the values still count from the given one.", "the_layer_alone_in_rev-vdW-DF2": {"copies_by_their_bonds": {"Pt to 1 Si": 14, "Pt to 1 Pt and 2 Si": 4, "Pt to 2 Pt and 1 Si": 4, "Pt to 1 Pt and 1 Si": 4, "Pt to 3 Pt and 2 Si": 2}, "contacts_of_bonding_length_between_copies": {"Pt–Pt": 84}, "it_rebuilds_the_face": "It moves atoms of the slab by up to about 1.1 Å."}, "search": "The learned potential PET-MAD began 36 scans and 80 guesses with the bonds half made, and refined the lowest. DFT tried 4 of its lowest paths, and a lower one may exist. Moves between sites are taken to be faster than the step.", "known_errors": ["Against 15 barriers of small molecules on Ru, Rh, Ir and NiAl, derived from measurements (three are those of functionals that match molecular beams, one of them RPBE), the mean absolute error was 0.41 eV (46% of the mean size) in rev-vdW-DF2, 0.50 (55%) in r²SCAN+rVV10, 0.35 (39%) in optB88-vdW and 0.16 (18%) in RPBE. On average rev-vdW-DF2 put the 7 from the gas 0.56 eV (77%) too low, the 5 splittings on the surface 0.29 eV (31%) too low and the 3 recombinations 0.28 eV (22%) too high. In rev-vdW-DF2, 29 differences between them of over 0.2 eV (0.87 on average) were 58% off, and 86% had the right sign. So rev-vdW-DF2 missed our pass mark (0.2 eV and 25%, with differences under 50% off and 85% right in sign). RPBE met it. Trends between faces are barely tested. No measured case had a halogen, a precursor or a large ligand, or was on Mo or a silicide.", "That check is of clean faces. Among spectators only two values were checked, water's binding among O on Ru and CO's barrier to burning among O on Rh (with 0.44 of a layer, against the measured 0.5), and the mean absolute error was 0.18 eV (20% of the mean size) in rev-vdW-DF2, 0.33 (37%) in r²SCAN+rVV10, 0.18 (21%) in optB88-vdW and 0.27 (30%) in RPBE. These are too few for a pass.", "A lower arrangement may exist. A fragment that is no step's reactant has seldom had such a start.", "Of 161 random states and tops on covered faces, a search twice as long from another seed found one lower by over 0.1 eV for 29 (18%), by 1.12 eV at most, and only a higher one for 25. It found one for 1 of the 2 that had none.", "In 14 random cases with no spin in the narrower cells, VASP's r²SCAN+rVV10 gave the saddles' heights over their two ends within 0.008 eV of this program's on average (1.0% of their mean size), and 0.04 eV at worst."], "outcome": "On the lowest proposed path DFT couldn't converge this step's saddle, so the barrier is only an estimate, which may be too high or too low. The top is no stationary point: DFT relaxed it with its reacting coordinates held where PET-MAD's path was highest, and with springs on any other bond within the adsorbate that was about to part. ", "top_above_the_reactants_eV": {"clean": {"rev-vdW-DF2": 0.46, "r²SCAN+rVV10": 0.49, "optB88-vdW": 0.52, "RPBE": 0.53}}, "top_above_the_free_molecule_eV": {"clean": {"rev-vdW-DF2": -0.93, "r²SCAN+rVV10": -1.14, "optB88-vdW": -0.91, "RPBE": 0.22}}, "in_rev-vdW-DF2": {"apart": {"SiH3N(CH3)2*": "N to 1 Pt", "SiH3*": "Si to 2 Pt; H to 1 Pt (×2)"}, "at_the_top": {"bonds_to_the_slab_Å": {"N5–Pt(l)": [2.01], "Si10–Pt(l)": [2.36, 2.36], "H12–Pt(l)": [1.66]}, "own_bonds_Å": {"C1–N5": 1.45, "N5–C6": 1.45, "Si10–H11": 1.49, "Si10–H12": 1.78, "Si10–H13": 1.5}, "bader_charge_e": 0.7, "bader_charges_e": {"C1": 0.34, "N5": -0.9, "C6": 0.33, "Si10": 2.31}, "work_function_eV": {"the_layer_alone": 5.58, "with_it": 4.96}, "wavenumbers_cm-1": "83i 50 71 87 139 149 209 221 253 261 286 321 495 508 547 640 877 913 922 1012 1033 1042 1173 1194 1365 1385 1400 1410 1417 1426 1786 2122 2148 2751 2817 2914 2920 3002 3007", "structure_Å": "C1 0.00 0.00 4.64; H2 0.97 0.33 4.23; H3 0.11 -0.21 5.72; H4 -0.28 -0.95 4.13; N5 -1.01 1.02 4.45; C6 -2.26 0.73 5.12; H7 -2.78 -0.14 4.65; H8 -2.07 0.47 6.18; H9 -2.94 1.59 5.08; Si10 -0.63 3.63 4.22; H11 -0.61 3.30 5.67; H12 1.08 4.11 4.30; H13 -1.45 4.86 4.03; Pt(l) -1.10 1.92 2.66; Pt(l) 1.22 3.52 2.76"}}, "notes": ["SiH3N(CH3)2* is taken as it lands from the gas, with no full bond from its Si to the slab. A form with one may be much lower, and may be the one in which it lands on another face.", "Past the top further bonds part, to give N(CH3)2* + SiH2* + H*, so the path doesn't end at the equation's products.", "The two faces' tops are bound in unlike ways, so their difference includes a change of path."], "doubts": ["Some of these results are doubtful; see the notes after them."], "notes_on_the_results": {"doubts": ["In rev-vdW-DF2 1 of 4 starts of SiH3N(CH3)2* didn't stay as they were. The lowest of those became SiH2N(CH3)2* + H*, 0.98 eV below the given state, which may be short-lived.", "On PET-MAD 92 of 112 starts of SiH3N(CH3)2* broke up, so it may split as it lands. Its state is only the lowest that stayed whole.", "SiH3* is 0.52 eV higher in rev-vdW-DF2 in the lowest pose found with no bond past the usual limit.", "The top moves an atom of the slab or the layer by 1.5 Å, so it doesn't simply lie on the face as that was cut."]}, "run_times": ["a search for a fragment's layers with the learned potential PET-MAD (128 atoms): 9,086 s on 16 vCPUs (AMD EPYC).", "anneals by molecular dynamics, and relaxations with a learned potential, and not DFT (124 atoms): 121 s on one shared H100.", "relaxations with a learned potential, and not DFT (124 atoms): 1 s on one shared H100.", "rev-vdW-DF2 relaxation of a slab in our DFT code, 5 runs (124 atoms): 258 to 675 s each on 16 vCPUs (AMD EPYC, Intel Xeon).", "rev-vdW-DF2 single point on a slab in our DFT code, with a search for lower electronic states, 4 runs (124 to 137 atoms): 82 to 1,051 s each on 16 vCPUs (AMD EPYC, Intel Xeon).", "a search for a fragment's poses with the learned potential PET-MAD (137 atoms): 1,685 s on 16 vCPUs (Intel Xeon).", "a search for a step's saddles with the learned potential PET-MAD (137 atoms): 5,482 s on 16 vCPUs (Intel Xeon).", "rev-vdW-DF2 search for a saddle and its ends in our DFT code, with the learned potential PET-MAD choosing the steps (137 atoms): 23,189 s on 16 vCPUs (Intel Xeon).", "r²SCAN+rVV10 single point on a slab in our DFT code, with a search for lower electronic states, 2 runs (124 to 137 atoms): 556 to 641 s each on 16 vCPUs (Intel Xeon).", "optB88-vdW single point on a slab in our DFT code, with a search for lower electronic states, 2 runs (124 to 137 atoms): 95 to 150 s each on 16 vCPUs (Intel Xeon).", "RPBE single point on a slab in our DFT code, with a search for lower electronic states, 2 runs (124 to 137 atoms): 66 to 72 s each on 16 vCPUs (Intel Xeon).", "rev-vdW-DF2 force constants of an adsorbate by finite differences in our DFT code, 3 runs (137 atoms): 1,291 to 2,448 s each on 16 vCPUs (Intel Xeon)."]}